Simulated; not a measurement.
{"formula": "MnScO3", "space_group": "P6_3cm", "property": "relaxed structure and formation energy", "method": {"name": "r²SCAN+U (U = 1.7 eV on Mn)", "program": "dft", "known_error": "On oxides and halides with a U in our tests, it missed measured formation enthalpies by 0.03 eV per atom and volumes by 1% on average. Its competing phases and elements may have used any of our builds. Put on one zero, their energies agreed within 0.13 meV per atom in nine of ten, but about one magnetic run in fifty ended in another state."}, "notes": ["A learned potential took the relaxation's first steps, and DFT finished it. No distortion of lower symmetry was looked for, except any that an order of spins or orbitals brings, so the crystal may be unstable against one.", "The hull is built from a list of measured and predicted phases of these elements, in the same method. Most of those were relaxed by a learned potential and then loosely by DFT, which in a few left the potential's cell as it was.", "The energies of the metals with a U, and of O₂, F₂ and Cl₂, each have a shift that is fitted to measured formation enthalpies.", "A label such as Sc1 counts that element's sites, in the structure's order.", "The formation energy is relative to Mn's fitted energy, hcp Sc (ferromagnetic in r²SCAN, unlike the real metal; the moments lower that metal by about 40 meV per Sc atom) and O₂'s fitted energy.", "In our tests on oxides, the gap in r²SCAN with a U missed measured ones by 0.5 eV on average, and was about as often too wide as too narrow.", "r²SCAN+U can choose the wrong magnetic order, or give one to a crystal that really has none."], "caution": "Some of these results are doubtful; see the notes after them.", "structure": {"cell": {"a": 5.838, "c": 11.18}, "sites": [["Mn", "6c", 0.3331, 0, 0], ["Sc", "2a", 0, 0, 0.2247], ["Sc", "4b", "1/3", "2/3", 0.2703], ["O", "2a", 0, 0, 0.0319], ["O", "4b", "1/3", "2/3", 0.4736], ["O", "6c", 0.3017, 0, 0.832], ["O", "6c", 0.366, 0, 0.1671]], "relaxed_in": "r²SCAN+U (U = 1.7 eV on Mn)", "before_relaxation": {"source": "a calculated one from the Materials Project", "space_group": "P6_3cm", "cell": {"a": 5.857, "c": 11.182}, "sites": [["Mn", "6c", 0.3332, 0, 0], ["Sc", "2a", 0, 0, 0.2248], ["Sc", "4b", "1/3", "2/3", 0.2699], ["O", "2a", 0, 0, 0.0308], ["O", "4b", "1/3", "2/3", 0.4746], ["O", "6c", 0.3025, 0, 0.832], ["O", "6c", 0.3652, 0, 0.1671]]}}, "values": {"formation_energy_eV_per_atom": -2.999, "energy_above_hull_meV_per_atom": 0, "band_gap_eV": 1.36, "gap_is_direct": true, "least_direct_gap_eV": 1.36, "density_g_per_cm3": 4.47, "volume_Å3_per_atom": 11.0, "magnetic_order": "ferrimagnetic", "kind_of_order_is_decided_in_this_method": true, "net_moment_μB_per_formula_unit": 1.33, "dimensions_of_bonding": 3, "is_polar": true, "nearest_neighbours_Å": {"Mn–O": 1.88, "Sc–O": 2.13}, "neighbours": {"Mn": "5 O at 1.88 to 1.98 Å [MnO₅ trigonal bipyramid]", "Sc1 and Sc2": "7 O at 2.13 to 2.27 Å", "O1 and O2": "3 Mn at 1.97 to 1.98 Å and 1 Sc at 2.16 to 2.27 Å", "O3 and O4": "1 Mn at 1.88 to 1.89 Å and 3 Sc at 2.13 to 2.23 Å"}, "shortest_distances_of_other_pairs_Å": {"Mn–Sc": 3.18, "Mn–Mn": 3.37, "Sc–Sc": 3.37}, "lowest_mixture_of_other_formulas": [{"formula": "Mn2O3", "space_group": "Pbca", "share_of_atoms": 0.5, "formation_energy_eV_per_atom": -2.018, "structure_is_from": "the Materials Project"}, {"formula": "Sc2O3", "space_group": "Ia-3", "share_of_atoms": 0.5, "formation_energy_eV_per_atom": -3.946, "structure_is_from": "the Materials Project"}], "energy_above_that_mixture_meV_per_atom": -17}, "measured": ["The measured magnetic order is antiferromagnetic, in a 120° pattern, by neutron diffraction, on a polycrystal, at low temperature (Bieringer and Greedan, Journal of Solid State Chemistry, 1999).", "The measured Néel temperature is 130 K, by magnetic susceptibility, on a polycrystal (Tomuta et al., arXiv:cond-mat/0103609, 2001).", "A real order can be non-collinear, or repeat over a longer distance than any of the few arrangements that are calculated.", "Measured: density 4350 kg/m³.", "Measured: density 4.48 g/cm³ (hexagonal, LuMnO3 type, X-ray)."], "notes_on_the_results": {"notes": ["Through its 5 O, Mn shares edges with 3 Sc, and corners with 6 Mn (Mn–O–Mn 117 to 118°) and 3 Sc. Through its 7 O, each Sc shares edges with 3 Mn and 6 Sc, and corners with 3 Mn.", "Another structure of this formula, one from the Materials Project in space group P2_1/c, lies 52 meV per atom above the crystal.", "The relaxed crystal is itself among the listed phases, one from the Materials Project, and the Materials Project or the COD lists a sample in its space group.", "Occupations of the d shells' natural orbitals, out of 1 for each spin, with U = 1.7 eV on Mn: Mn, majority 1.00, 0.99, 0.98 × 2, 0.45 and minority 0.26, 0.12 × 2, 0.09, 0.08.", "The electrons with a U may settle in several states, and this is the lowest that a search found in this cell.", "The band gap is direct, at Γ. Both edges of the gap belong to the majority spin."]}, "run_times": {"relaxation_and_ground_state": ["r²SCAN+U single point, 4 runs (30 atoms, spin-polarised): from 26 s to 29 s (both of those: 32 k-points) on 4 vCPUs (AMD EPYC), summing to 1.8 min.", "r²SCAN+U single point, 19 runs (spin-polarised): from 12 s (30 atoms, 108 k-points, light settings) to 2.4 min (60 atoms, 96 k-points) on 16 vCPUs (AMD EPYC), summing to 15 min.", "r²SCAN+U search for the lowest filling of the orbitals, 2 runs (30 atoms, spin-polarised, light settings): 31 s (12 k-points) and 86 s (18 k-points) on 4 vCPUs (AMD EPYC).", "r²SCAN+U relaxation, 3 runs (spin-polarised): from 27 s (30 atoms, 32 k-points, 5 steps) to 62 s (60 atoms, 16 k-points, 6 steps) on 16 vCPUs (AMD EPYC), summing to 2.3 min.", "r²SCAN+U single point with band energies, 2 runs (30 atoms, 192 k-points, spin-polarised): 49 s (bands at 4 k-points) and 67 s (bands at 57 k-points) on 16 vCPUs (AMD EPYC).", "Together these used 5.4 vCPU-hours."]}}